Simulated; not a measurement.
{"formula": "LiFe5O8", "space_group": "P4_332", "property": "electric field gradients and quadrupole couplings", "method": {"name": "r²SCAN+U (U = 2.5 eV on Fe)", "program": "dft", "known_error": "In our tests on 74 crystals, none a known magnet or with a U, 83 quadrupole couplings lay typically 10% from the measured ones, but small ones can be far off, and in four salts with nearly degenerate d orbitals Fe's Mössbauer splittings were mostly 1.6 to 3 times too large."}, "notes": ["The gradients are for atoms at rest. Vzz is the tensor's principal value of largest size. A coupling is the size of eQVzz/h, for the isotope's tabulated quadrupole moment Q (Stone, IAEA, INDC(NDS)-0833, 2021). A site's number counts its element's sites in the structure's order.", "The gradients are those of the magnetic state, whose order, uneven filling of the orbitals or slight distortion can give a site a gradient or an asymmetry that the structure's symmetry forbids. Where it makes a site's atoms differ, the largest is given. An NQR line leaves out the hyperfine field of that order, which would split it.", "The remaining notes are on the crystal's structure and ground state.", "In our tests on oxides, the gap in r²SCAN with a U missed measured ones by 0.5 eV on average, and was about as often too wide as too narrow.", "r²SCAN+U can choose the wrong magnetic order, or give one to a crystal that really has none."], "caution": "Some of these results are doubtful; see the notes after them.", "values": {"sites": {"Li": {"Vzz_1e21_V_per_m2": 0.094, "asymmetry": 0.0, "Vzz_axis": "along ⟨111⟩", "isotope": "7Li", "quadrupole_coupling_size_MHz": 0.091, "highest_NQR_line_MHz": 0.046}, "Fe1": {"Vzz_1e21_V_per_m2": 1.73, "asymmetry": 0.0}, "Fe2": {"Vzz_1e21_V_per_m2": -1.13, "asymmetry": 0.03}, "O1": {"Vzz_1e21_V_per_m2": 3.34, "asymmetry": 0.0, "isotope": "17O", "quadrupole_coupling_size_MHz": 2.07, "highest_NQR_line_MHz": 0.62}, "O2": {"Vzz_1e21_V_per_m2": -4.16, "asymmetry": 0.88, "isotope": "17O", "quadrupole_coupling_size_MHz": 2.57, "highest_NQR_line_MHz": 0.694}}}, "structure": {"cell": {"a": 8.344}, "sites": [["Li", "4a", 0.125, 0.125, 0.125], ["Fe", "8c", 0.4979, 0.4979, 0.4979], ["Fe", "12d", 0.125, 0.6325, 0.6175], ["O", "8c", 0.3655, 0.3655, 0.3655], ["O", "24e", 0.1166, 0.1176, 0.8723]], "relaxed_in": "r²SCAN+U (U = 2.5 eV on Fe)", "starting_structure": "a measured one from the Crystallography Open Database"}, "ground_state": {"method": "r²SCAN+U", "program": "dft", "energy_above_hull_meV_per_atom": 0, "magnetic_order": "ferrimagnetic"}, "notes_on_the_results": {"notes": ["Among the atoms of Li, Vzz lies along 4 different directions.", "Where the asymmetry is near 1, Vzz's sign and axis say little."]}, "run_times": {"this_property": ["r²SCAN+U single point with electric field gradients (56 atoms, 5×5×5 k-mesh, spin-polarised): 2.5 min on 16 vCPUs (Intel Xeon)."]}}